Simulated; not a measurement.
{"property": "capture of carriers at a defect's level", "host": "Hf₀.₅Zr₀.₅O₂ in hafnia's polar orthorhombic form, with Hf and Zr in alternate (001) planes", "formula": "HfZrO4", "space_group": "Pc", "defect": "Mg on a site of Hf next to W on a site of Hf", "symbol": "Mg_Hf–W_Hf", "level": "(+1/0)", "series": ["Capture at the levels of Mg_Hf–W_Hf in Hf₀.₅Zr₀.₅O₂ in hafnia's polar orthorhombic form, with Hf and Zr in alternate (001) planes", "Capture at the (+1/0) level of Mg_Hf in Hf₀.₅Zr₀.₅O₂ in hafnia's polar orthorhombic form, with Hf and Zr in alternate (001) planes, alone and with a neighbouring defect", "Capture at the (+1/0) level of W_Hf in Hf₀.₅Zr₀.₅O₂ in hafnia's polar orthorhombic form, with Hf and Zr in alternate (001) planes, alone and with a neighbouring defect"], "method": "Every value is calculated by DFT, and not measured, in our plane-wave PAW DFT code. Each is under its method's name: the screened hybrid HSE06; DD-r²SCAN, which is r²SCAN with a share of 1/ε∞ = 0.205 of unscreened exact exchange; the middle-range hybrid HISS; or plain r²SCAN, whose gap is too narrow. The cell has 144 sites, on r²SCAN's lattice, with one mean-value k-point and smooth cutoffs centred on 510 eV (HSE06 and HISS) and 540 eV (DD-r²SCAN and r²SCAN). Each charge's start came from a search of many sites, shapes and spins in r²SCAN and HSE06, on an earlier build. HSE06 relaxed those starts. To find two states that a downhill path joins, one charge's structure is then given the other charge and relaxed. Each method relaxed both states at those spins, and followed each along the line through the minima, with closed shells kept unpolarised. Lower electronic states were searched for at both minima's structures, and not at the other points. The points take a looser SCF tolerance than the default, which moved a test's energy by under 0.2 meV. Where the carrier leaves its orbital on the defect, the difference of the two curves is extended as a straight line. Levels have Kumagai and Oba's correction (Phys. Rev. B 89, 195205), and count from that method's own band edges. The ions beyond the cell are added, as a second vibration that a point charge displaces, to the relaxation energies, Huang–Rhys factors, light, barriers and cross-sections. Cross-sections follow Alkauskas, Yan and Van de Walle (Phys. Rev. B 90, 075202), on each method's anharmonic curves. All take HSE06's electron–phonon coupling with the bands within 26 meV of the edge, uncorrected for the cell's charge, and a point charge's Sommerfeld factor at HSE06's harmonic mean mass. That analysis is by our own code. There is no spin–orbit coupling, dispersion term, vibrational entropy or narrowing of the gap by vibrations.", "lab_check": {"result": "This kind missed most of the marks that were set before it was compared with measurements. Only its levels passed. The figures are HSE06's, mostly for Si, Ge and GaN, and no gate oxide or silicon nitride was checked.", "levels": "Passed in HSE06 and DD-r²SCAN, and missed in the other two. 55 of 57 were found, and missed by 0.13 eV on average (10% of the gap), and by up to 0.67. DD-r²SCAN's missed by 0.13, HISS's by 0.18 and r²SCAN's by 0.28. Differences within a host missed by 0.14 eV, which is 90% of their mean size, though those over 0.2 eV had the right sign in 93% of pairs. The only three in oxides (Ga₂O₃ and ZnO) were all about 0.4 eV too shallow (34 to 71% of their depth). HSE06's gaps of GaN and AlN are 8% too narrow, and the other hybrids' 5 to 16% too wide. Oxides' gaps may be further off.", "relaxation_energies": "Missed. 20 were too large by 0.17 eV on average (53% of the measured mean), as an offset and not a factor, and the other hybrids' were larger still. In GaN about 0.07 eV of that comes from how the measured ones are defined. Changes within a host were good to 28%, and those over 0.1 eV had the right sign in 96% of pairs. Ten phonon energies were 37% too low, largely as they leave out the ions beyond the cell.", "light": "Missed. All 16 energies were too low, by 0.45 eV on average (17%; DD-r²SCAN's missed by 12% and HISS's by 11%) and by up to 1.3 in ZnO, though changes over 0.2 eV within a host all had the right sign. Ten widths in GaN were within 11% on average, but their order was unreliable.", "cross_sections": "Missed badly. 30 of 44 got a value. The 16 that release under three times their relaxation energy were off by a median factor of 10, and by up to 10⁵. The other 14 were off by a median factor of about 6,000, and by up to 10¹⁰ or more, nearly all too low, as were all 7 at attractive centres.", "barriers": "Missed. The cross-sections' own had a value for only 11, which missed by 0.02 eV on average, or as much as their size. Of the 16 classical barriers on the curves, 8 were under 0.1 eV, and the rest were 0.12 to 2.3 eV. So a high barrier or a small cross-section here doesn't show that the real capture is slow."}, "known_error": "A random sample, of 69 levels of 25 defects, was repeated in HSE06 in a cell about twice as large, at one k-point. In gaps over 2 eV the levels moved by 0.3% of the gap on average, the relaxation energies by 1.5% of their mean and the barriers by 5% of theirs. In narrower gaps those were 1.3%, 7% and 27%, the last mostly in a few cases. Cross-sections typically moved under twofold, but at worst by over 10⁵ (in Ge). By the later, fuller set of those repeats, about one in nine distances between the minima, and one in seven Huang–Rhys factors, moved by 10% or more. Searching 26 crossings in all coordinates changed their barriers by about 20% of their mean, and lowered 5 by over 0.1 eV. In a small cell, VASP's HSE06 repeated 172 sums of the two relaxation energies to 0.3% of their mean in the wider gaps, and to 0.5% in the narrower. In one more it ended in another electronic state, and was 55% higher. A barrier that rests on an extended curve is rough. Searching 61 defects again, with three times the random moves, found a lower state at 7 of their 183 stable charges (4%).", "definitions": "Q is the mass-weighted distance along the straight line from the higher charge's minimum (x = 0) to the lower's (x = 1). A charge's relaxation energy is its energy at the other's structure above its own minimum. Its phonon energy is from the cell's curvature along Q about that minimum, and its Huang–Rhys factor counts the phonons in its relaxation. A barrier on the curves is the least classical energy at which the two states meet, with the carrier at its band's edge. Tunnelling or a crossing off the line can make a real activation energy far lower, and a repulsive centre's field adds to it. Marcus's is (released − λ)²/4λ, for the mean relaxation energy λ, where the two are within twofold. A capture is inverted if it releases more than the final charge's relaxation energy. Light's energies are vertical ones, between the level and that band's edge. They're given where they lie in the gap and both charges keep the carrier on the defect, and don't show that it glows. A width is at half height, for a Gaussian. It takes one vibration along the line for all those in the cell, and so is narrower than they would give wherever soft and stiff ones both take part. A cross-section is for direct capture by many phonons alone, into one final structure, and is the coefficient over √(3kT/m), with the density-of-states mass. It leaves out capture through excited or hydrogen-like states, other vibrations, Auger capture and light, so a real one can be far larger. The carrier is taken to be in its band, though many oxides trap holes by themselves. A host's atom between the sites, with an empty site beside it, has sometimes just swung aside by about 1 Å, with its bonds whole. A small v is a vacancy.", "notes_with_values_in_HSE06_unless_they_name_another_method": ["In this host HSE06 traps a hole with no defect, about 0.35 eV from its band's edge. So a defect binds one only by as much as its level is deeper than that.", "Some of these results are doubtful; see the notes after them."], "band_gap_eV": {"HSE06": 5.62, "DD-r²SCAN": 6.33, "HISS": 6.49, "r²SCAN": 4.47}, "level_above_valence_band_eV": {"HSE06": 0.84, "DD-r²SCAN": 1.28, "HISS": 1.43, "r²SCAN": 0.14}, "distance_between_the_minima_u½Å": {"HSE06": 2.88, "DD-r²SCAN": 2.92, "HISS": 2.97, "r²SCAN": 2.58}, "longest_move_of_an_atom_Å": {"HSE06": 0.16, "DD-r²SCAN": 0.17, "HISS": 0.18, "r²SCAN": 0.14}, "part_of_each_relaxation_energy_from_ions_beyond_the_cell_eV": 0.29, "states": [{"charge": 1, "net_spin_μB": 1, "structure_in_HSE06": "One Mg lies on a 7-fold site of Hf, with 7 O at 2.03 to 2.49 Å. One W lies on a 7-fold site of Hf, with 7 O at 1.77 to 2.27 Å. Those two atoms are 3.88 Å apart.", "relaxation_is_a_rough_one_from_an_extended_curve_in": "HSE06, DD-r²SCAN and r²SCAN", "relaxation_energy_eV": {"HSE06": 1.26, "DD-r²SCAN": 1.38, "HISS": 1.53, "r²SCAN": 0.88}, "phonon_energy_meV": {"HSE06": 32, "DD-r²SCAN": 33, "HISS": 34, "r²SCAN": 29}, "Huang_Rhys_factor": {"HSE06": 34.0, "DD-r²SCAN": 37.0, "HISS": 40.0, "r²SCAN": 24.0}}, {"charge": 0, "net_spin_μB": 0, "structure_in_HSE06": "One Mg lies on a 7-fold site of Hf, with 7 O at 2.05 to 2.49 Å. One W lies on a 7-fold site of Hf, with 7 O at 1.77 to 2.23 Å. Those two atoms are 3.85 Å apart.", "relaxation_energy_eV": {"HSE06": 1.41, "DD-r²SCAN": 1.47, "HISS": 1.56, "r²SCAN": 1.19}, "phonon_energy_meV": {"HSE06": 36, "DD-r²SCAN": 37, "HISS": 38, "r²SCAN": 36}, "Huang_Rhys_factor": {"HSE06": 34.0, "DD-r²SCAN": 36.0, "HISS": 37.0, "r²SCAN": 28.0}}], "electron_capture": {"reaction": "Mg_Hf–W_Hf(+1) + e⁻ → Mg_Hf–W_Hf(0)", "centre": "attractive", "energy_released_eV": {"HSE06": 4.78, "DD-r²SCAN": 5.05, "HISS": 5.07, "r²SCAN": 4.33}, "barrier_on_the_curves_eV": {"HSE06": "over 2.5", "DD-r²SCAN": "over 2.5", "HISS": "over 2.5"}, "Marcus's_barrier_eV": {"HSE06": 2.22, "DD-r²SCAN": 2.31, "HISS": 2.01, "r²SCAN": "over 2.5"}, "emitted_light_eV": {"HSE06": 3.36, "DD-r²SCAN": 3.58, "HISS": 3.51, "r²SCAN": 3.14}, "its_width_at_0_K_eV": {"HSE06": 0.57, "DD-r²SCAN": 0.58, "HISS": 0.59, "r²SCAN": 0.55}, "doubts_on_the_cross_section": "In HSE06 the capture releases over three times its relaxation energy, where one vibration gives far too little, and other routes usually take over. An attractive centre often captures much faster through its hydrogen-like states.", "direct_multiphonon_cross_section_at_300_K_cm²": {"HSE06": "under 1e-24", "DD-r²SCAN": "under 1e-24", "HISS": "under 1e-24", "r²SCAN": "under 1e-24"}, "in_HSE06": {"coupling_eV_per_u½Å": 0.017, "coupling_taken_at": "Mg_Hf–W_Hf(+1)", "Sommerfeld_factor_at_300_K": 9.2}}, "hole_capture": {"reaction": "Mg_Hf–W_Hf(0) + h⁺ → Mg_Hf–W_Hf(+1)", "centre": "neutral", "energy_released_eV": {"HSE06": 0.84, "DD-r²SCAN": 1.28, "HISS": 1.43, "r²SCAN": 0.14}, "barrier_rests_on_an_extended_curve_in": "HSE06, DD-r²SCAN and r²SCAN", "barrier_on_the_curves_eV": {"HSE06": 0.04, "DD-r²SCAN": 0.0, "HISS": 0.0}, "Marcus's_barrier_eV": {"HSE06": 0.05, "DD-r²SCAN": 0.0, "HISS": 0.0, "r²SCAN": 0.19}, "absorbed_light_that_frees_the_carrier_eV": {"HSE06": 2.25, "DD-r²SCAN": 2.75, "HISS": 2.99, "r²SCAN": 1.32}, "doubts_on_the_cross_section": "A value over 1.7e-14 cm² passes what s-wave scattering allows at 300 K, so it only shows that the capture is very fast.", "direct_multiphonon_cross_section_at_300_K_cm²": {"HSE06": 5.9e-15, "DD-r²SCAN": 2.3e-14, "HISS": 2.3e-14, "r²SCAN": 2.8e-17}, "its_range_among_the_hybrids_in_decades": 0.6, "in_HSE06": {"coupling_eV_per_u½Å": 0.032, "coupling_taken_at": "Mg_Hf–W_Hf(+1)", "Sommerfeld_factor_at_300_K": 1.0, "coefficient_at_300_K_cm³_per_s": 4.4e-08, "cross_section_cm²": {"150 K": 6.6e-15, "450 K": 5.6e-15}, "its_activation_energy_near_300_K_eV": 0.0}}, "agreement_between_methods": {"the_level_lies": {"in the gap's lower half": "HSE06, DD-r²SCAN, HISS and r²SCAN"}, "the_lower_barrier_on_the_curves_is": {"the hole's": "HSE06, DD-r²SCAN, HISS and r²SCAN"}, "the_electron's_capture_is": {"inverted": "HSE06, DD-r²SCAN, HISS and r²SCAN"}, "the_hole's_capture_is": {"not inverted": "HSE06, DD-r²SCAN, HISS and r²SCAN"}, "range_of_λ_among_the_hybrids_as_percent_of_its_mean": 15}, "atoms_in_HSE06": {"orbital_that_takes_the_carrier": "By Löwdin's projections at x = 0.5 and one k-point, which can make like atoms differ, it has 71% on O7 (mostly p) and 7% on O13 (mostly p), and 4% on the half of the atoms that is furthest from the defect.", "bonds_and_near_distances_that_change_most_Å_from_+1_to_0": ["Zr1–O7 2.278 → 2.048", "O7–Hf1 2.288 → 2.094", "O14–Zr1 2.206 → 2.360", "O9–Mg1 2.138 → 2.277", "Hf1–O15 2.063 → 2.157", "Zr1–O16 2.102 → 2.181"], "columns": "atom | place at x = 0, in Å from the defect's middle | move to x = 1, in Å | moments at x = 0 and 1, in μB | Bader charges likewise", "nearest_atoms": ["Mg1 | -1.33 -1.41 0.07 | -0.08 0.13 -0.05 | 0.01 0.00 | 1.77 1.77", "W1 | 1.33 1.41 -0.07 | 0.00 0.02 -0.01 | 0.00 0.00 | 3.22 3.21", "O1 | 0.54 -0.01 -0.78 | 0.01 0.02 -0.01 | 0.01 0.00 | -1.12 -1.12", "O2 | 2.18 2.65 -1.28 | 0.03 0.02 0.00 | 0.00 0.00 | -1.27 -1.28", "O3 | 1.80 0.46 1.55 | -0.01 0.01 -0.01 | 0.00 0.00 | -1.27 -1.28", "O4 | 0.10 2.37 1.08 | -0.01 0.01 0.01 | 0.00 0.00 | -1.29 -1.30", "O5 | -2.75 -2.31 1.21 | -0.01 0.02 -0.02 | 0.00 0.00 | -1.41 -1.41", "O6 | 3.04 0.49 -0.69 | 0.00 0.01 0.00 | 0.00 0.00 | -1.31 -1.31", "O7 | -2.18 0.29 -0.81 | -0.05 0.09 -0.04 | 0.82 0.00 | -0.86 -1.41", "O8 | -0.78 -0.28 1.78 | 0.00 0.00 0.02 | 0.01 0.00 | -1.37 -1.37", "O9 | -0.07 -2.69 1.23 | -0.01 0.01 -0.01 | 0.00 0.00 | -1.40 -1.39", "O10 | -0.21 -2.57 -1.35 | -0.02 0.02 -0.01 | 0.00 0.00 | -1.43 -1.42", "O11 | 2.60 2.75 1.15 | -0.01 0.01 0.00 | 0.00 0.00 | -1.36 -1.36", "O12 | -0.32 2.36 -1.31 | 0.06 0.04 0.00 | 0.02 0.00 | -1.33 -1.34", "O13 | -4.77 -0.25 -0.80 | -0.09 -0.01 0.01 | 0.05 0.00 | -1.35 -1.38", "Hf1 | -3.99 1.45 -0.03 | 0.09 -0.07 -0.05 | 0.00 0.00 | 2.78 2.77", "Zr1 | -1.63 1.43 -2.70 | -0.04 -0.08 0.13 | 0.00 0.00 | 2.73 2.73", "O15 | -5.32 2.45 1.20 | 0.01 -0.02 -0.02 | 0.00 0.00 | -1.38 -1.39", "O16 | -2.69 2.79 -3.91 | 0.00 -0.03 0.03 | 0.00 0.00 | -1.38 -1.39"]}, "curves_in_HSE06": {"columns": "x | Q in u½Å | the cell's energy in eV above its own minimum, of Mg_Hf–W_Hf(+1) | of Mg_Hf–W_Hf(0). Brackets mark a point that the curve leaves out, as one charge's electrons are changing their state there or before it, and a dash one that wasn't obtained.", "points": ["-1.62 | -4.66 | 2.604 | 6.521", "-1.19 | -3.41 | 1.400 | 4.725", "-0.78 | -2.23 | 0.598 | 3.241", "-0.37 | -1.07 | 0.139 | 2.029", "0.00 | 0.00 | 0.000 | 1.127", "0.25 | 0.72 | 0.063 | 0.656", "0.50 | 1.44 | 0.250 | 0.302", "0.75 | 2.16 | 0.550 | 0.079", "1.00 | 2.88 | (0.893) | 0.000", "1.34 | 3.84 | (1.065) | 0.158", "1.65 | 4.74 | – | 0.623", "1.95 | 5.61 | – | 1.425", "2.25 | 6.47 | – | 2.630"]}, "host_crystal": {"primitive_cell_Å": ["0.0000 5.0511 0.0000", "-0.0077 0.0000 5.0781", "5.2654 0.0000 -0.0080"], "supercell_matrix": [[-2, 1, -1], [1, -2, -1], [-1, -2, 1]], "nearest_image_Å": 12.5, "means_over_directions_in_r²SCAN": {"optical_permittivity": 4.88, "static_permittivity": 23.6, "mean_longitudinal_optical_phonon_meV": 83}, "masses_of_one_band_and_valley_in_HSE06": {"electron": {"density_of_states": 1.8, "harmonic_mean": 1.8}, "hole": {"density_of_states": 2.5, "harmonic_mean": 1.7}}}, "notes_on_the_results": {"notes_with_values_in_HSE06_unless_they_name_another_method": ["Mg_Hf–W_Hf(+1) is never the lowest charge (a negative U), by at least 0.14 eV: +2 and 0 are equal at 0.98 eV from the valence band's edge."]}, "run_times": ["HSE06 relaxation and search for lower electronic states in our DFT code, 3 runs (144 atoms): 28 to 43 s each on one H100.", "HSE06 in our DFT code: both charges' relaxations, the points of both curves, and the searches for lower electronic states (144 atoms): 207 s on one H100.", "HSE06 relaxation of the perfect supercell, and band edges in the primitive cell, in our DFT code (144 atoms): 24 s on one H200.", "HSE06 electron–phonon couplings with the band edges in our DFT code (144 atoms): 166 s on one H100.", "DD-r²SCAN in our DFT code: both charges' relaxations, the points of both curves, and the searches for lower electronic states (144 atoms): 363 s on one H100.", "DD-r²SCAN relaxation of the perfect supercell, and band edges in the primitive cell, in our DFT code (144 atoms): 24 s on one H200.", "HISS in our DFT code: both charges' relaxations, the points of both curves, and the searches for lower electronic states (144 atoms): 348 s on one H100.", "HISS relaxation of the perfect supercell, and band edges in the primitive cell, in our DFT code (144 atoms): 34 s on one H200.", "r²SCAN in our DFT code: both charges' relaxations, the points of both curves, and the searches for lower electronic states (144 atoms): 1,167 s on 32 vCPUs (AMD EPYC 9755).", "r²SCAN relaxation of the perfect supercell, and band edges in the primitive cell, in our DFT code (144 atoms): 17 s on 32 vCPUs (AMD EPYC)."]}